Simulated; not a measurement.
{"formula": "Sn4Sb3Se", "space_group": "Cmmm", "property": "Mössbauer parameters", "of": {"nucleus": "119Sn"}, "method": {"name": "r²SCAN+rVV10", "program": "dft", "known_error": "In our tests its isomer shifts missed 27 measured ones by 0.12 mm/s on average, and its splittings were typically a quarter off, and too large for tin(II)."}, "notes": ["The parameters are for atoms at rest. Velocities are for the γ ray of 23.87 keV. The splitting has the sign of eQVzz, for the excited level's tabulated quadrupole moment Q of −132 mb (Stone, IAEA, INDC(NDS)-0833, 2021). A site's number counts its element's sites in the structure's order.", "The isomer shift is against CaSnO₃ or SnO₂, from the density at the nucleus by a straight line that is fitted to the measured shifts of 27 sites. How well it ranks similar crystals hasn't been tested.", "Spin–orbit coupling is left out, which can move the gradients at and beside Sn and Sb. In our tests it moved some heavy elements' by next to nothing, and Bi's in Bi₂Se₃ by over half."], "structure": {"cell": {"a": 8.582, "b": 12.158, "c": 4.273}, "sites": [["Sn", "4g", 0.2483, 0, 0], ["Sn", "4j", 0, 0.2512, 0.5], ["Sb", "2c", 0.5, 0, 0.5], ["Sb", "4e", 0.25, 0.25, 0], ["Se", "2d", 0, 0, 0.5]], "relaxed_in": "r²SCAN+rVV10", "starting_structure": "a calculated one from the Alexandria database"}, "values": {"sites": {"Sn1": {"isomer_shift_mm_per_s": 2.82, "quadrupole_splitting_mm_per_s": 0.69, "Vzz_1e21_V_per_m2": -8.35, "asymmetry": 0.15, "Vzz_axis": "along b (towards a neighbouring Sb)"}, "Sn2": {"isomer_shift_mm_per_s": 2.62, "quadrupole_splitting_mm_per_s": -0.72, "Vzz_1e21_V_per_m2": 8.65, "asymmetry": 0.02, "Vzz_axis": "along b (along its bonds to Sb and Se)"}}, "mean_isomer_shift_mm_per_s": 2.72}, "ground_state": {"method": "r²SCAN+rVV10", "program": "dft", "energy_above_hull_meV_per_atom": 38, "magnetic_order": "none"}, "notes_on_the_results": {"notes": ["At Sn1, a coarser mesh of k-points changes the quadrupole splitting by 0.07 mm/s.", "By Löwdin's projections, Sn1's valence shell holds 1.68 s and 2.15 p electrons, of which the p orbital along the axis of Vzz holds 0.77 electrons, and the two across it 0.69 each on average; Sn2's valence shell holds 1.62 s and 2.27 p electrons, of which the p orbital along the axis of Vzz holds 0.70 electrons, and the two across it 0.78 each on average. These counts move charge from anions to cations, so they compare only between sites with like neighbours, and to about 0.03 electron. In our tests an imbalance of under 0.2 electron followed the gradient poorly. In a few test crystals an s electron was worth about +3.6 mm/s of shift, and a p electron −0.4."]}, "run_times": {"this_property": ["r²SCAN+rVV10 single point with electric field gradients, 2 runs (8 atoms): 23 s (1,920 k-points) and 34 s (864 k-points) on 16 vCPUs (AMD EPYC).", "r²SCAN+rVV10 single point (8 atoms, 384 k-points): 45 s on 4 vCPUs (Intel Xeon).", "Together these used 18 vCPU-minutes."]}}